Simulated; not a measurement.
{"formula": "K6HgSe4", "space_group": "P6_3mc", "property": "electric field gradients and quadrupole couplings", "method": {"name": "r²SCAN+rVV10", "program": "dft", "known_error": "These runs use's own PAW data, which differ from the ground state's."}, "notes": ["The gradients are for atoms at rest. Vzz is the tensor's principal value of largest size. A coupling is the size of eQVzz/h, for the isotope's tabulated quadrupole moment Q (Stone, IAEA, INDC(NDS)-0833, 2021). A site's number counts its element's sites in the structure's order.", "Spin–orbit coupling is left out, which can move the gradients at and beside Hg. In our tests it moved some heavy elements' by next to nothing, and Bi's in Bi₂Se₃ by over half.", "We haven't compared a gradient at Hg with measurement, so the known error doesn't cover it.", "The remaining notes are on the crystal's structure and ground state.", "The gap in r²SCAN+rVV10 is typically 20 to 30% too narrow, by our tests."], "caution": "Some of these results are doubtful; see the notes after them.", "values": {"sites": {"K1": {"Vzz_1e21_V_per_m2": 1.44, "asymmetry": 0.96, "isotope": "39K", "quadrupole_coupling_size_MHz": 2.1, "highest_NQR_line_MHz": 1.2}, "K2": {"Vzz_1e21_V_per_m2": -1.17, "asymmetry": 0.3, "isotope": "39K", "quadrupole_coupling_size_MHz": 1.71, "highest_NQR_line_MHz": 0.867}, "Hg": {"Vzz_1e21_V_per_m2": 2.35, "asymmetry": 0.0, "Vzz_axis": "along c (towards a neighbouring Se)", "isotope": "201Hg", "quadrupole_coupling_size_MHz": 22.0, "highest_NQR_line_MHz": 11.0}, "Se1": {"Vzz_1e21_V_per_m2": 17.3, "asymmetry": 0.0}, "Se2": {"Vzz_1e21_V_per_m2": 20.7, "asymmetry": 0.02}}}, "structure": {"cell": {"a": 10.352, "c": 7.795}, "sites": [["K", "6c", 0.1495, 0.8505, 0], ["K", "6c", 0.4754, 0.5246, 0.3227], ["Hg", "2b", "1/3", "2/3", 0.6974], ["Se", "2b", "1/3", "2/3", 0.0481], ["Se", "6c", 0.1893, 0.8107, 0.5937]], "relaxed_in": "r²SCAN+rVV10", "starting_structure": "a calculated one from the Materials Project"}, "ground_state": {"method": "r²SCAN+rVV10", "program": "dft", "energy_above_hull_meV_per_atom": 0, "magnetic_order": "none"}, "notes_on_the_results": {"notes": ["Where the asymmetry is near 1, Vzz's sign and axis say little."]}, "run_times": {"this_property": ["r²SCAN+rVV10 single point with electric field gradients (22 atoms, 80 k-points): 82 s on 4 vCPUs (Intel Xeon)."]}}